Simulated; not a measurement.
{"formula": "InAs", "space_group": "F-43m", "property": "point defect", "of": {"defect": "Re on In's site"}, "method": {"name": "HSE06 supercell at one k-point, with the atoms relaxed from where r²SCAN+rVV10 left them after a search in PBEsol, and corrected for its size, with r²SCAN+rVV10's changes of energy in a larger supercell of 128 atoms", "program": "VASP 6.6.1, with our DFT code for the band gap and the permittivities, and pydefect 0.10.1 for the correction", "known_error": "Twelve levels of V to Ni in five semiconductors, none an oxide or halide, lay 0.2 eV too near the valence band on average and up to 0.75; those tests had no larger supercell, no relaxation in the hybrid and no 4d or 5d guest. This method failed a later check on impurities of many sorts, though it would have passed without the cases in Ge. It missed 11 of 52 measured levels, and we allowed at most a fifth. With each missed one put at a band edge, it was off by 17% of the gap on average, and a guess of mid-gap by 24%. That leaves out 54 more, which it hadn't settled or hadn't been run for. Of the 33 in hosts other than Ge it missed 2, and was off by 9%, against that guess's 24%."}, "notes": ["Charges from +4 to −4 were calculated, in a supercell of 54 atoms whose images lie 12.9 Å apart. There, at one mean-value k-point, away from Γ, VASP relaxed 31 defect structures with PBEsol, and then, with r²SCAN+rVV10, the best at each charge that the defect held. A relaxation stops, often at its first step in the second functional, once it is predicted to gain under 4 meV more in the first or 8 meV in the second, and that gain is counted. One that runs out of steps may have up to 50 meV left. The size correction (after Kumagai and Oba) uses a static permittivity of 14.9, from our DFT code's perturbation theory with r²SCAN. That functional gives this crystal a direct gap of only 0.15 eV, so the permittivity is a rough one, from a coarse k-mesh that avoids the points of high symmetry.", "Spin–orbit coupling is left out, though it is strong in the 5d shell of Re, so any level or spin that involves that shell is less sure."], "caution": "Some of these results are doubtful; see the notes after them.", "values": {}, "structure": {"cell": {"a": 6.082}, "sites": [["In", "4a", 0, 0, 0], ["As", "4c", 0.25, 0.25, 0.25]], "relaxed_in": "r²SCAN+rVV10", "starting_structure": "a measured one from the Crystallography Open Database"}, "ground_state": {"method": "r²SCAN+rVV10", "program": "our DFT code", "energy_above_hull_meV_per_atom": 0, "magnetic_order": "none"}, "notes_on_the_results": {"notes": ["VASP then relaxed the perfect cell and nine of the defect's structures in HSE06, on the same lattice but without dispersion forces. The perfect cell's atoms hardly moved. The valence-band top is the perfect cell's highest level, moved by r²SCAN's step from its k-point to the true top, and the gap of 0.4 eV is HSE06's by our DFT code.", "With r²SCAN+rVV10, VASP also relaxed the states that are stable or nearly so in a larger supercell, of 128 atoms whose images lie 17.2 Å apart, and corrected them likewise. That changed their energies by −0.09 eV at +2, −0.04 eV at +1 and −0.03 eV at 0. HSE06 wasn't run in that cell, and its energies at those charges are given the same changes.", "Its levels in HSE06 aren't settled, since not every run finished soundly.", "Counting from the valence-band top, the study from r²SCAN+rVV10's energies, in the same gap, has (+2/+1) at 0.12 eV; (+1/0) at 0.38 eV.", "These further numbers aren't settled. By HSE06's own states, at +4, +3, +2, 0 and −1, (+2/0) lies 0.15 eV below the conduction-band bottom.", "This defect has settled charges or levels only in r²SCAN+rVV10, so no other functional confirms them.", "Across a series of dopants on In's site in this crystal, r²SCAN+rVV10 and HSE06 only partly agree on the trend of the levels that both give as values. Among 14 dopants, 27 pairs of those levels have the same charges and lie at least 5% of the gap apart in some functional, and both put 20 of these pairs in the same order. That leaves out any level that one of them doesn't settle, on which they may agree less. On whether a dopant can turn positive, negative, both or neither anywhere in the gap, they agree for 20 of the 21 whose stable charges both give. DD-RSH-CAM has too few of those levels to be compared.", "The remaining notes are on the crystal's structure and ground state.", "In r²SCAN+rVV10, a gap as narrow as this crystal's is often half the real one, or less."]}, "run_times": {"this_property": ["Our DFT code, r²SCAN single point, 2 runs (2 atoms): 2 s (6×6×6 k-mesh) and 6 s (9×9×9 k-mesh) on 4 vCPUs (AMD EPYC 9R45).", "Our DFT code, r²SCAN single point with band energies, 4 runs (2 atoms, 7×7×7 k-mesh): from 3 s (bands at 2 k-points) to 5 s (bands at 4 k-points) on 4 vCPUs, summing to 16 s.", "Our DFT code, HSE06 single point with band energies, 2 runs (2 atoms, 7×7×7 k-mesh): 5 s (bands at 1 k-point) and 17 s (bands at 2 k-points) on 16 vCPUs (AMD EPYC).", "Our DFT code, r²SCAN DFPT permittivity and Born charges with their ground state (2 atoms, 5×5×5 k-mesh): 16 s on 4 vCPUs (Intel Xeon Platinum 8488C).", "Our DFT code, r²SCAN DFPT Γ-point phonons with their ground state (2 atoms, 5×5×5 k-mesh): 31 s on 4 vCPUs (Intel Xeon Platinum 8259CL).", "pydefect, finite-size charge corrections, 42 runs: 2 to 4 s each on 4 vCPUs, summing to 2.2 min.", "Its runs, timed or not, include those on the perfect crystal, and the semilocal search for the defect's structures."]}}